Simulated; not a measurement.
{"formula": "Sr2HfIrO6", "space_group": "C2/m", "property": "dielectric response", "method": {"name": "PBEsol+U (U = 2.5 eV on Ir) perturbation theory, at 0 K", "program": "dft", "known_error": "In our tests of PBEsol on magnetic insulators, nearly all with a U, the electronic permittivity was typically 17% above the measured one (17 crystals, whose mean errors ran from 5 to 40%), and the static one typically 15% off, mostly too high, and at worst by about 43% (19, many measured at room temperature), but no tested crystal had a moment on a 4d or 5d metal."}, "notes": ["HSE06, or a U, can also open a gap in a crystal that is really a metal, and an insulator's response then doesn't apply to it.", "The remaining notes are on the crystal's structure and ground state.", "Without a U, r²SCAN can turn an insulating oxide or halide with moments into a metal.", "The magnetic orders were compared without spin–orbit coupling, which is strong on Ir, and can change which is lowest.", "r²SCAN can give a metal moments that are too large, or that the real one lacks, and can choose the wrong order."], "caution": "Some of these results are doubtful; see the notes after them.", "values": {"static_permittivity": null, "electronic_permittivity": null, "ionic_permittivity": null, "refractive_index": null, "principal_refractive_indices": null, "birefringence": null, "reflectance_below_the_gap": null, "electronic_polarisability_Å3_per_formula_unit": null, "static_permittivity_tensor": null, "electronic_permittivity_tensor": null, "born_charges_e": null, "infrared_active_frequencies_cm-1": null, "permittivity_that_each_adds": null, "other_optical_frequencies_cm-1": null, "highest_polar_longitudinal_frequency_cm-1": null}, "structure": {"cell": {"a": 9.818, "b": 5.661, "c": 5.719, "beta": 125.49}, "sites": [["Sr", "4i", 0.2487, 0, 0.745], ["Hf", "2a", 0, 0, 0], ["Ir", "2d", 0, 0.5, 0.5], ["O", "4i", 0.2539, 0, 0.1982], ["O", "8j", 0.0294, 0.2536, 0.2825]], "relaxed_in": "r²SCAN", "starting_structure": "a calculated one, made by putting other elements into a structure from the Materials Project or the Crystallography Open Database and relaxing it with the learned potential PET-OMat"}, "ground_state": {"method": "r²SCAN", "program": "dft", "energy_above_hull_meV_per_atom": 5, "magnetic_order": "ferromagnetic"}, "notes_on_the_results": {"notes": ["Those differ slightly, which adds to the error of any difference between the runs, and can by itself fail a check.", "No permittivity is given. In r²SCAN the gap is under 0.3 eV, so the crystal was relaxed again in PBEsol+U, with a U of 2.5 eV on Ir. These results are for that crystal, and the structure that is given is the one from which it began. The new cell is 1.3% smaller. In PBEsol+U the crystal has no gap, so it screens a steady field completely.", "The crystal has no gap in r²SCAN, and a separate run found one of 0.23 eV in HSE06. That gap is without spin–orbit coupling, which could narrow or close it.", "The remaining notes are on the crystal's structure and ground state.", "Spin–orbit coupling takes the ground state's largest spin moment from 0.46 to 0.24 μB."]}, "run_times": {"this_property": ["PBEsol+U single point, 9 runs (10 atoms, spin-polarised): from 10 s to 20 s (both of those: 48 k-points, light settings) on 4 vCPUs, summing to 2.1 min.", "PBEsol+U single point (10 atoms, 700 k-points, spin-polarised): 23 s on 16 vCPUs (Intel Xeon).", "PBEsol+U search for the lowest filling of the orbitals, 2 runs (10 atoms, 3×3×3 k-mesh, spin-polarised, light settings): 9 to 36 s each on 4 vCPUs.", "PBEsol+U single point (10 atoms, 4×4×4 k-mesh, spin-polarised): 24 s on 4 vCPUs (Intel Xeon).", "PBEsol+U relaxation, 2 runs (10 atoms, spin-polarised): 25 s (300 k-points, 6 steps) and 33 s (700 k-points, 5 steps) on 16 vCPUs (Intel Xeon).", "PBEsol+U single point with band energies, 2 runs (10 atoms, 700 k-points, spin-polarised): 23 s (bands at 47 k-points) and 34 s (bands at 418 k-points) on 16 vCPUs (Intel Xeon).", "Together these used 50 vCPU-minutes."]}}